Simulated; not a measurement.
{"series": "The Ni–Si system: Hall coefficients", "what_changes": "the structure, and the share of Si where the formulas differ", "about": "These values are gathered from the members' own records, and the series may have further members that aren't given here. A pair of members is compared in the methods that have both. The methods disagree on it if two put it in opposite orders, each by more than any stated margin, and it's otherwise too close to tell if one is within that margin. Signs are counted likewise. A percentage is null where the mean size is within the margin. Agreement between methods doesn't show that they're right.", "quantities": [{"quantity": "the mean weak-field Hall coefficient at 295 K, for equal mean free paths, in 1e-10 m³/C", "methods_and_checks": ["Plane-wave PAW DFT, on perfect crystals at zero pressure, some of which may really be disordered, or stable only at another pressure or temperature. The main method is r²SCAN. Every method takes the main one's 0 K lattice. The transport is semiclassical, and the scattering isn't calculated: all states are assumed to have equal paths. The mean is a third of the Hall tensor's trace, and is negative for electrons. Our Hall coefficients missed their lab check, which was fixed beforehand for equal paths. In 15 nonmagnetic compounds at room temperature, two of them silicides and none an aluminide, the main method's differed from the measured ones by a median 59%, with one sign wrong, and 5 of 14 elements' signs were wrong too. For equal times the compounds' differed by 57%, with no sign wrong. With the phonons' own scattering they differed by 39%, with no sign wrong, in the 14 that gave a value. Most of the measurements are of films or were read off figures, and three doubtful ones were left out. Other studies of three of our worst misses, which we looked for only afterwards, differ from those used by up to tenfold and lie nearer to ours, so these figures may overstate our errors up to twofold."], "members": [{"member": "Ni3Si (Pm-3m)", "note": "In HSE06 the program warned of a possible lower state, with a gap or unpaired spins, though true metals can get that warning too. None was searched for. The mean Hall coefficient's sign depends on the scattering: r²SCAN's for equal paths is the opposite of that for equal times and the phonons' own scattering in r²SCAN, PBEsol and RPBE, and so may be wrong. In r²SCAN its bands' parts of the mean Hall coefficient for equal paths nearly cancel, so unequal scattering could change even its sign.", "r²SCAN": 1.05, "PBEsol": 1.36, "LAK": 0.666, "HSE06": 1.52}, {"member": "Ni2Si (P6_3/mmc)", "note": "In HSE06 the program warned of a possible lower state, with a gap or unpaired spins, though true metals can get that warning too. None was searched for. Its lattice has imaginary harmonic phonons at 295 K in r²SCAN, of up to 8.7i meV. Whether the real crystal keeps this structure wasn't calculated.", "r²SCAN": 0.695, "PBEsol": 0.635, "LAK": 0.751, "HSE06": 0.865}, {"member": "Ni2Si (Pnma)", "note": "In HSE06 the program warned of a possible lower state, with a gap or unpaired spins, though true metals can get that warning too. None was searched for. The mean Hall coefficient's sign depends on the scattering: r²SCAN's for equal paths is the opposite of that for equal times and the phonons' own scattering in r²SCAN, and so may be wrong. In r²SCAN its bands' parts of the mean Hall coefficient for equal paths nearly cancel, so unequal scattering could change even its sign.", "r²SCAN": -0.632, "PBEsol": -0.614, "LAK": -0.678, "HSE06": -0.915}, {"member": "NiSi (Pmmn)", "note": "The mean Hall coefficient's sign depends on the scattering: r²SCAN's for equal paths is the opposite of that for equal times and the phonons' own scattering in r²SCAN, PBEsol and RPBE, and so may be wrong.", "r²SCAN": -1.67, "PBEsol": -1.61, "LAK": -1.73, "HSE06": -1.72}, {"member": "NiSi (Pnma)", "r²SCAN": -0.874, "PBEsol": -0.881, "LAK": -0.88, "HSE06": -0.931}, {"member": "NiSi2 (Fm-3m)", "note": "The mean Hall coefficient's sign depends on the scattering: r²SCAN's for equal paths is the opposite of that for equal times and the phonons' own scattering in r²SCAN, PBEsol and RPBE, and so may be wrong. In r²SCAN its bands' parts of the mean Hall coefficient for equal paths nearly cancel, so unequal scattering could change even its sign.", "r²SCAN": -0.689, "PBEsol": -0.661, "LAK": -0.719, "HSE06": -0.863}], "agreement": {"margin": 0.05, "all methods": {"on_each_member's_sign": {"agree": 6, "disagree": 0}, "on_each_pair's_order": {"agree": 12, "disagree": 2, "too_close_to_tell": 1}}, "PBEsol against r²SCAN": {"on_each_member's_sign": {"agree": 6, "disagree": 0}, "on_each_pair's_order": {"agree": 14, "disagree": 0, "too_close_to_tell": 1}, "mean_difference": 0.0582, "mean_absolute_difference_as_percent_of_the_mean_size": 8.6, "mean_absolute_difference_in_changes_between_members_as_percent_of_their_mean_size": 11.2}, "LAK against r²SCAN": {"on_each_member's_sign": {"agree": 6, "disagree": 0}, "on_each_pair's_order": {"agree": 13, "disagree": 1, "too_close_to_tell": 1}, "mean_difference": -0.0783, "mean_absolute_difference_as_percent_of_the_mean_size": 10.4, "mean_absolute_difference_in_changes_between_members_as_percent_of_their_mean_size": 12.9}, "HSE06 against r²SCAN": {"on_each_member's_sign": {"agree": 6, "disagree": 0}, "on_each_pair's_order": {"agree": 13, "disagree": 1, "too_close_to_tell": 1}, "mean_difference": 0.0127, "mean_absolute_difference_as_percent_of_the_mean_size": 21.5, "mean_absolute_difference_in_changes_between_members_as_percent_of_their_mean_size": 26.2}}}, {"quantity": "the mean weak-field Hall coefficient at 295 K, for equal relaxation times, in 1e-10 m³/C", "methods_and_checks": ["Plane-wave PAW DFT, on perfect crystals at zero pressure, some of which may really be disordered, or stable only at another pressure or temperature. The main method is r²SCAN. Every method takes the main one's 0 K lattice. The transport is semiclassical, and the scattering isn't calculated: all states are assumed to have equal times. The mean is a third of the Hall tensor's trace, and is negative for electrons. Our Hall coefficients missed their lab check, which was fixed beforehand for equal paths. In 15 nonmagnetic compounds at room temperature, two of them silicides and none an aluminide, the main method's differed from the measured ones by a median 59%, with one sign wrong, and 5 of 14 elements' signs were wrong too. For equal times the compounds' differed by 57%, with no sign wrong. With the phonons' own scattering they differed by 39%, with no sign wrong, in the 14 that gave a value. Most of the measurements are of films or were read off figures, and three doubtful ones were left out. Other studies of three of our worst misses, which we looked for only afterwards, differ from those used by up to tenfold and lie nearer to ours, so these figures may overstate our errors up to twofold."], "members": [{"member": "Ni3Si (Pm-3m)", "note": "In HSE06 the program warned of a possible lower state, with a gap or unpaired spins, though true metals can get that warning too. None was searched for. The mean Hall coefficient's sign depends on the scattering: r²SCAN's for equal paths is the opposite of that for equal times and the phonons' own scattering in r²SCAN, PBEsol and RPBE, and so may be wrong. In r²SCAN its bands' parts of the mean Hall coefficient for equal paths nearly cancel, so unequal scattering could change even its sign.", "r²SCAN": -7.27, "PBEsol": -8.39, "LAK": -6.06, "HSE06": -15.0}, {"member": "Ni2Si (P6_3/mmc)", "note": "In HSE06 the program warned of a possible lower state, with a gap or unpaired spins, though true metals can get that warning too. None was searched for. Its lattice has imaginary harmonic phonons at 295 K in r²SCAN, of up to 8.7i meV. Whether the real crystal keeps this structure wasn't calculated.", "r²SCAN": 0.857, "PBEsol": 0.811, "LAK": 0.928, "HSE06": 0.919}, {"member": "Ni2Si (Pnma)", "note": "In HSE06 the program warned of a possible lower state, with a gap or unpaired spins, though true metals can get that warning too. None was searched for. The mean Hall coefficient's sign depends on the scattering: r²SCAN's for equal paths is the opposite of that for equal times and the phonons' own scattering in r²SCAN, and so may be wrong. In r²SCAN its bands' parts of the mean Hall coefficient for equal paths nearly cancel, so unequal scattering could change even its sign.", "r²SCAN": 0.375, "PBEsol": 0.368, "LAK": 0.386, "HSE06": 0.25}, {"member": "NiSi (Pmmn)", "note": "The mean Hall coefficient's sign depends on the scattering: r²SCAN's for equal paths is the opposite of that for equal times and the phonons' own scattering in r²SCAN, PBEsol and RPBE, and so may be wrong.", "r²SCAN": 1.24, "PBEsol": 1.02, "LAK": 1.46, "HSE06": 0.949}, {"member": "NiSi (Pnma)", "r²SCAN": -0.24, "PBEsol": -0.279, "LAK": -0.213, "HSE06": -0.488}, {"member": "NiSi2 (Fm-3m)", "note": "The mean Hall coefficient's sign depends on the scattering: r²SCAN's for equal paths is the opposite of that for equal times and the phonons' own scattering in r²SCAN, PBEsol and RPBE, and so may be wrong. In r²SCAN its bands' parts of the mean Hall coefficient for equal paths nearly cancel, so unequal scattering could change even its sign.", "r²SCAN": 3.51, "PBEsol": 2.96, "LAK": 4.16, "HSE06": 3.16}], "agreement": {"margin": 0.05, "all methods": {"on_each_member's_sign": {"agree": 6, "disagree": 0}, "on_each_pair's_order": {"agree": 14, "disagree": 0, "too_close_to_tell": 1}}, "PBEsol against r²SCAN": {"on_each_member's_sign": {"agree": 6, "disagree": 0}, "on_each_pair's_order": {"agree": 15, "disagree": 0}, "mean_difference": -0.33, "mean_absolute_difference_as_percent_of_the_mean_size": 14.7, "mean_absolute_difference_in_changes_between_members_as_percent_of_their_mean_size": 12.4}, "LAK against r²SCAN": {"on_each_member's_sign": {"agree": 6, "disagree": 0}, "on_each_pair's_order": {"agree": 15, "disagree": 0}, "mean_difference": 0.365, "mean_absolute_difference_as_percent_of_the_mean_size": 16.2, "mean_absolute_difference_in_changes_between_members_as_percent_of_their_mean_size": 13.6}, "HSE06 against r²SCAN": {"on_each_member's_sign": {"agree": 6, "disagree": 0}, "on_each_pair's_order": {"agree": 14, "disagree": 0, "too_close_to_tell": 1}, "mean_difference": -1.45, "mean_absolute_difference_as_percent_of_the_mean_size": 65.3, "mean_absolute_difference_in_changes_between_members_as_percent_of_their_mean_size": 67.5}}}, {"quantity": "the mean weak-field Hall coefficient at 295 K, for the phonons' own scattering, in 1e-10 m³/C", "methods_and_checks": ["Plane-wave PAW DFT, on perfect crystals at zero pressure, some of which may really be disordered, or stable only at another pressure or temperature. The main method is r²SCAN. The linearised Boltzmann equation was solved at 295 K, at each functional's own 0 K lattice and without spin–orbit coupling, with harmonic phonons and their couplings from density-functional perturbation theory. It leaves out thermal expansion, anharmonicity, defects and all other scattering. The mean is a third of the Hall tensor's trace, and is negative for electrons. Our Hall coefficients missed their lab check, which was fixed beforehand for equal paths. In 15 nonmagnetic compounds at room temperature, two of them silicides and none an aluminide, the main method's differed from the measured ones by a median 59%, with one sign wrong, and 5 of 14 elements' signs were wrong too. For equal times the compounds' differed by 57%, with no sign wrong. With the phonons' own scattering they differed by 39%, with no sign wrong, in the 14 that gave a value. Most of the measurements are of films or were read off figures, and three doubtful ones were left out. Other studies of three of our worst misses, which we looked for only afterwards, differ from those used by up to tenfold and lie nearer to ours, so these figures may overstate our errors up to twofold."], "members": [{"member": "Ni3Si (Pm-3m)", "note": "In HSE06 the program warned of a possible lower state, with a gap or unpaired spins, though true metals can get that warning too. None was searched for.", "r²SCAN": -8.66, "PBEsol": -10.7, "RPBE": -13.8}, {"member": "Ni2Si (P6_3/mmc)", "note": "In HSE06 the program warned of a possible lower state, with a gap or unpaired spins, though true metals can get that warning too. None was searched for. Its lattice has imaginary harmonic phonons at 295 K in r²SCAN, of up to 8.7i meV. Whether the real crystal keeps this structure wasn't calculated. There's no value in r²SCAN."}, {"member": "Ni2Si (Pnma)", "note": "In HSE06 the program warned of a possible lower state, with a gap or unpaired spins, though true metals can get that warning too. None was searched for.", "r²SCAN": 0.409}, {"member": "NiSi (Pmmn)", "r²SCAN": 0.449, "PBEsol": 0.281, "RPBE": 0.201}, {"member": "NiSi (Pnma)", "r²SCAN": -0.938}, {"member": "NiSi2 (Fm-3m)", "r²SCAN": 3.21, "PBEsol": 2.62, "RPBE": 2.05}], "agreement": {"margin": 0.05, "all methods": {"on_each_member's_sign": {"agree": 3, "disagree": 0}, "on_each_pair's_order": {"agree": 3, "disagree": 0}}, "PBEsol against r²SCAN": {"on_each_member's_sign": {"agree": 3, "disagree": 0}, "on_each_pair's_order": {"agree": 3, "disagree": 0}, "mean_difference": -0.933, "mean_absolute_difference_as_percent_of_the_mean_size": 22.7, "mean_absolute_difference_in_changes_between_members_as_percent_of_their_mean_size": 15.8}, "RPBE against r²SCAN": {"on_each_member's_sign": {"agree": 3, "disagree": 0}, "on_each_pair's_order": {"agree": 3, "disagree": 0}, "mean_difference": -2.18, "mean_absolute_difference_as_percent_of_the_mean_size": 53.2, "mean_absolute_difference_in_changes_between_members_as_percent_of_their_mean_size": 41.2}}}, {"quantity": "the transverse magnetoresistance at 295 K, in 10 T and for a path of 10 nm, in %", "methods_and_checks": ["Plane-wave PAW DFT, on perfect crystals at zero pressure, some of which may really be disordered, or stable only at another pressure or temperature. The main method is r²SCAN. Every method takes the main one's 0 K lattice. The transport is semiclassical, and the scattering isn't calculated: all states are assumed to have equal paths. It's a mean over three axes at right angles, and has no lab check."], "members": [{"member": "Ni3Si (Pm-3m)", "note": "In HSE06 the program warned of a possible lower state, with a gap or unpaired spins, though true metals can get that warning too. None was searched for.", "r²SCAN": 0.7, "PBEsol": 0.76, "LAK": 0.62, "HSE06": 0.98}, {"member": "Ni2Si (P6_3/mmc)", "note": "In HSE06 the program warned of a possible lower state, with a gap or unpaired spins, though true metals can get that warning too. None was searched for. Its lattice has imaginary harmonic phonons at 295 K in r²SCAN, of up to 8.7i meV. Whether the real crystal keeps this structure wasn't calculated.", "r²SCAN": 0.73, "PBEsol": 0.7, "LAK": 0.72, "HSE06": 0.86}, {"member": "Ni2Si (Pnma)", "note": "In HSE06 the program warned of a possible lower state, with a gap or unpaired spins, though true metals can get that warning too. None was searched for.", "r²SCAN": 0.96, "PBEsol": 0.98, "LAK": 0.92, "HSE06": 0.97}, {"member": "NiSi (Pmmn)", "r²SCAN": 0.73, "PBEsol": 0.73, "LAK": 0.73, "HSE06": 0.75}, {"member": "NiSi (Pnma)", "r²SCAN": 1.1, "PBEsol": 1.2, "LAK": 1.1, "HSE06": 1.1}, {"member": "NiSi2 (Fm-3m)", "r²SCAN": 1.0, "PBEsol": 1.0, "LAK": 1.1, "HSE06": 1.0}], "agreement": {"margin": 0.01, "all methods": {"on_each_member's_sign": {"agree": 6, "disagree": 0}, "on_each_pair's_order": {"agree": 10, "disagree": 3, "too_close_to_tell": 2}}, "PBEsol against r²SCAN": {"on_each_member's_sign": {"agree": 6, "disagree": 0}, "on_each_pair's_order": {"agree": 12, "disagree": 2, "too_close_to_tell": 1}, "mean_difference": 0.025, "mean_absolute_difference_as_percent_of_the_mean_size": 4.0, "mean_absolute_difference_in_changes_between_members_as_percent_of_their_mean_size": 28.0}, "LAK against r²SCAN": {"on_each_member's_sign": {"agree": 6, "disagree": 0}, "on_each_pair's_order": {"agree": 13, "disagree": 0, "too_close_to_tell": 2}, "mean_difference": -0.005, "mean_absolute_difference_as_percent_of_the_mean_size": 4.4, "mean_absolute_difference_in_changes_between_members_as_percent_of_their_mean_size": 33.9}, "HSE06 against r²SCAN": {"on_each_member's_sign": {"agree": 6, "disagree": 0}, "on_each_pair's_order": {"agree": 11, "disagree": 2, "too_close_to_tell": 2}, "mean_difference": 0.0733, "mean_absolute_difference_as_percent_of_the_mean_size": 8.4, "mean_absolute_difference_in_changes_between_members_as_percent_of_their_mean_size": 59.2}}}]}